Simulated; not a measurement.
{"formula": "K4SnCl6", "space_group": "R-3c", "property": "relaxed structure and formation energy", "method": {"name": "r²SCAN+rVV10", "program": "dft"}, "notes": ["A learned potential took the relaxation's first steps, and DFT finished it. No distortion of lower symmetry was looked for, except any that an order of spins or orbitals brings, so the crystal may be unstable against one.", "The values with spin–orbit coupling rest on a further run, with no atom moved. All the others leave it out.", "The hull is built from a list of measured and predicted phases of these elements, in the same method. Most of those were relaxed by a learned potential and then loosely by DFT, which in a few left the potential's cell as it was.", "A label such as K1 counts that element's sites, in the structure's order.", "The formation energy is relative to bcc K, grey Sn and Cl₂ molecules.", "Our list of phases has no other structure of this formula, so none was compared.", "The gap of a halide in r²SCAN+rVV10 is typically 25 to 35% too narrow, by our tests.", "With spin–orbit coupling a gap in r²SCAN+rVV10 is usually too narrow, so it needn't be nearer the real one than the gap without."], "values": {"formation_energy_eV_per_atom": -1.985, "energy_above_hull_meV_per_atom": 22, "cohesive_energy_eV_per_atom": 3.35, "band_gap_eV": 3.94, "gap_is_direct": false, "least_direct_gap_eV": 4.01, "density_g_per_cm3": 2.5, "volume_Å3_per_atom": 29.43, "magnetic_order": "none", "formation_energy_with_spin_orbit_eV_per_atom": -1.982, "band_gap_with_spin_orbit_eV": 3.77, "least_direct_gap_with_spin_orbit_eV": 3.79, "dimensions_of_bonding": 3, "is_polar": false, "nearest_neighbours_Å": {"Sn–Cl": 2.81, "K–Cl": 3.11}, "neighbours": {"K1": "6 Cl at 3.11 Å [distorted KCl₆ trigonal prism]", "K2": "8 Cl at 3.21 to 3.40 Å", "Sn": "6 Cl at 2.81 Å [SnCl₆ octahedron]", "Cl": "1 Sn at 2.81 Å and 5 K at 3.11 to 3.40 Å"}, "shortest_distances_of_other_pairs_Å": {"K–Sn": 3.75}, "lowest_mixture_of_other_formulas": [{"formula": "K2SnCl4", "space_group": "Cc", "share_of_atoms": 0.636, "formation_energy_eV_per_atom": -1.847, "structure_is_by_analogy": true}, {"formula": "KCl", "space_group": "Fm-3m", "share_of_atoms": 0.364, "formation_energy_eV_per_atom": -2.288, "structure_is_from": "the Materials Project"}], "energy_above_that_mixture_meV_per_atom": 22}, "structure": {"cell": {"a": 12.228, "c": 15.001}, "sites": [["K", "6a", 0, 0, 0.25], ["K", "18e", 0.3804, 0, 0.25], ["Sn", "6b", 0, 0, 0], ["Cl", "36f", 0.0329, 0.2007, 0.3906]], "relaxed_in": "r²SCAN+rVV10", "before_relaxation": {"source": "a calculated one from the Alexandria database", "space_group": "R-3c", "cell": {"a": 12.583, "c": 15.335}, "sites": [["K", "6a", 0, 0, 0.25], ["K", "18e", 0.3748, 0, 0.25], ["Sn", "6b", 0, 0, 0], ["Cl", "36f", 0.0325, 0.1973, 0.3918]]}}, "notes_on_the_results": {"notes": ["The relaxed crystal is itself among the listed phases, one from Alexandria.", "No moments survive from a start with parallel spins.", "The band gap is indirect, from the zone-boundary point k = (0, 0, 1.5) to Γ. The least direct gap lies at a point near k = (0.06, 0.05, 1.3). Here k is in the reciprocal axes of the conventional cell."], "on_the_method": {"known_error": "On compounds with a large volume per atom in our tests, it missed measured formation enthalpies by 0.06 eV per atom and volumes by 1.7% on average. Its competing phases and elements may have used any of our builds. Put on one zero, their energies agreed within 0.13 meV per atom in nine of ten, but about one magnetic run in fifty ended in another state."}}, "run_times": {"relaxation_and_ground_state": ["The learned potential PET-MAD, first guess at the structure, which DFT may not use (22 atoms): 13 s on 4 vCPUs (Intel Xeon).", "r²SCAN+rVV10 single point, 2 runs (22 atoms): 8 s (3×3×3 k-mesh, spin-polarised) and 12 s (54 k-points) on 16 vCPUs (Intel Xeon).", "r²SCAN+rVV10 single point (22 atoms, 3×3×3 k-mesh): 8 s on 4 vCPUs (AMD EPYC).", "r²SCAN+rVV10 relaxation (22 atoms, 3×3×3 k-mesh, 5 steps): 14 s on 16 vCPUs (Intel Xeon).", "r²SCAN+rVV10 single point with band energies, 3 runs (22 atoms, 3×3×3 k-mesh): from 14 s (bands at 27 k-points) to 19 s (bands at 31 k-points) on 16 vCPUs (Intel Xeon), summing to 47 s.", "r²SCAN+rVV10+SOC single point with band energies, 2 runs (22 atoms, 3×3×3 k-mesh): 24 s (with a search for the band edges over many further k-points) and 31 s (bands at 11 k-points) on 16 vCPUs (Intel Xeon).", "Together these used 38 vCPU-minutes."]}}